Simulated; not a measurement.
{"series": "Si in elemental metals, on the host's site", "what_changes": "the host", "about": "These values are gathered from the members' own records, and the series may have further members that aren't given here. A pair of members is compared in the methods that have both. The methods disagree on it if two put it in opposite orders, each by more than any stated margin, and it's otherwise too close to tell if one is within that margin. Signs are counted likewise. A percentage is null where the mean size is within the margin. Agreement between methods doesn't show that they're right.", "quantities": [{"quantity": "the solution energy from the guest's element, with the replaced atom going to its own pure element, in eV", "methods_and_checks": [{"for": ["Al", "Ti", "Cu", "Zr", "Nb", "Mo", "Ru", "Rh", "Ag", "Hf", "Ta", "β-Ta", "W", "β-W", "Re", "Os", "Ir", "Au"], "about": "Calculated in the DFT code at 0 K, at r²SCAN's structures, which began from a learned potential's search. The other methods are single points. These solution energies haven't been checked against measurements."}, {"for": ["V", "Co", "fcc Co", "Ni", "Pd", "Pt"], "about": "The other methods are single points. These solution energies haven't been checked against measurements."}], "members": [{"member": "Al", "r²SCAN": 0.6, "PBEsol": 0.35, "RPBE": 0.51, "optB86b-vdW": 0.51}, {"member": "Ti", "r²SCAN": -1.52, "PBEsol": -1.68, "RPBE": -1.36, "optB86b-vdW": -1.51}, {"member": "V"}, {"member": "Co"}, {"member": "fcc Co"}, {"member": "Ni"}, {"member": "Cu", "r²SCAN": -0.29, "PBEsol": -0.42, "RPBE": -0.12, "optB86b-vdW": -0.18}, {"member": "Zr", "r²SCAN": -0.95, "PBEsol": -1.23, "RPBE": -0.88, "optB86b-vdW": -1.07}, {"member": "Nb", "r²SCAN": -1.18, "PBEsol": -1.22, "RPBE": -1.0, "optB86b-vdW": -1.06}, {"member": "Mo", "r²SCAN": -0.52, "PBEsol": -0.77, "RPBE": -0.48, "optB86b-vdW": -0.57}, {"member": "Ru", "r²SCAN": -0.54, "PBEsol": -0.65, "RPBE": -0.5, "optB86b-vdW": -0.44}, {"member": "Rh", "r²SCAN": -1.44, "PBEsol": -1.48, "RPBE": -1.3, "optB86b-vdW": -1.27}, {"member": "Pd"}, {"member": "Ag", "r²SCAN": 0.84, "PBEsol": 0.11, "RPBE": 0.9, "optB86b-vdW": 0.57}, {"member": "Hf", "r²SCAN": -0.59, "PBEsol": -0.83, "RPBE": -0.5, "optB86b-vdW": -0.67}, {"member": "Ta", "r²SCAN": -0.6, "PBEsol": -0.54, "RPBE": -0.44, "optB86b-vdW": -0.38}, {"member": "β-Ta", "r²SCAN": -1.36, "PBEsol": -1.5, "RPBE": -1.18, "optB86b-vdW": -1.3}, {"member": "W", "r²SCAN": 0.43, "PBEsol": 0.21, "RPBE": 0.44, "optB86b-vdW": 0.43}, {"member": "β-W", "r²SCAN": 0.15, "PBEsol": -0.05, "RPBE": 0.21, "optB86b-vdW": 0.19}, {"member": "Re", "r²SCAN": -0.08, "PBEsol": -0.1, "RPBE": 0.02, "optB86b-vdW": 0.12}, {"member": "Os", "r²SCAN": 0.54, "PBEsol": 0.39, "RPBE": 0.52, "optB86b-vdW": 0.59}, {"member": "Ir", "r²SCAN": -0.47, "PBEsol": -0.63, "RPBE": -0.46, "optB86b-vdW": -0.4}, {"member": "Pt"}, {"member": "Au", "r²SCAN": 0.97, "PBEsol": 0.28, "RPBE": 0.81, "optB86b-vdW": 0.64}]}, {"quantity": "the migration barrier of the guest and a vacancy as a pair, along the easiest direction, in eV", "methods_and_checks": [{"for": ["Al", "Ti", "Cu", "Zr", "Nb", "Mo", "Ru", "Rh", "Ag", "Hf", "Ta", "W", "β-W", "Re", "Os", "Ir", "Au"], "about": "Calculated in the DFT code at 0 K, at r²SCAN's structures, which began from a learned potential's search. The other methods are single points. In metals, solutes' activation energies by vacancies were on average 6% off the measured ones, and their differences 74%. That misses our mark for the differences."}, {"for": ["V", "Co", "fcc Co", "Ni", "Pd", "Pt"], "about": "The other methods are single points. In metals, solutes' activation energies by vacancies were on average 6% off the measured ones, and their differences 74%. That misses our mark for the differences."}], "members": [{"member": "Al", "r²SCAN": 0.7, "PBEsol": 0.59, "RPBE": 0.55, "optB86b-vdW": 0.51}, {"member": "Ti", "r²SCAN": 1.18, "PBEsol": 1.12, "RPBE": 1.04, "optB86b-vdW": 1.06}, {"member": "V"}, {"member": "Co"}, {"member": "fcc Co"}, {"member": "Ni"}, {"member": "Cu", "r²SCAN": 0.76, "PBEsol": 0.71, "RPBE": 0.64, "optB86b-vdW": 0.63}, {"member": "Zr", "r²SCAN": 1.26, "PBEsol": 1.33, "RPBE": 1.15, "optB86b-vdW": 1.24}, {"member": "Nb", "r²SCAN": 1.05, "PBEsol": 0.9, "RPBE": 0.83, "optB86b-vdW": 0.85}, {"member": "Mo", "r²SCAN": 1.37, "PBEsol": 1.22, "RPBE": 1.19, "optB86b-vdW": 1.19}, {"member": "Ru", "r²SCAN": 1.75, "PBEsol": 1.85, "RPBE": 1.6, "optB86b-vdW": 1.74}, {"member": "Rh", "r²SCAN": 1.15, "PBEsol": 1.37, "RPBE": 1.04, "optB86b-vdW": 1.21}, {"member": "Pd"}, {"member": "Ag", "r²SCAN": 0.42, "PBEsol": 0.48, "RPBE": 0.37, "optB86b-vdW": 0.42}, {"member": "Hf", "r²SCAN": 1.05, "PBEsol": 1.09, "RPBE": 0.93, "optB86b-vdW": 1.0}, {"member": "Ta", "r²SCAN": 0.94, "PBEsol": 0.9, "RPBE": 0.85, "optB86b-vdW": 0.89}, {"member": "W", "r²SCAN": 2.02, "PBEsol": 1.85, "RPBE": 1.79, "optB86b-vdW": 1.82}, {"member": "β-W", "r²SCAN": 2.8, "PBEsol": 2.57, "RPBE": 2.51, "optB86b-vdW": 2.5}, {"member": "Re", "r²SCAN": 1.57, "PBEsol": 1.58, "RPBE": 1.46, "optB86b-vdW": 1.52}, {"member": "Os", "r²SCAN": 2.59, "PBEsol": 2.66, "RPBE": 2.41, "optB86b-vdW": 2.48}, {"member": "Ir", "r²SCAN": 1.7, "PBEsol": 1.89, "RPBE": 1.56, "optB86b-vdW": 1.68}, {"member": "Pt"}, {"member": "Au", "note": "Its own record lists a doubt.", "r²SCAN": 0.03, "PBEsol": -0.01, "RPBE": 0.06, "optB86b-vdW": 0.0}]}, {"quantity": "the activation energy with equilibrium vacancies, in eV", "methods_and_checks": [{"for": ["Al", "Ti", "Cu", "Zr", "Nb", "Mo", "Ru", "Rh", "Ag", "Hf", "Ta", "W", "β-W", "Re", "Os", "Ir", "Au"], "about": "Calculated in the DFT code at 0 K, at r²SCAN's structures, which began from a learned potential's search. The other methods are single points. In metals, solutes' activation energies by vacancies were on average 6% off the measured ones, and their differences 74%. That misses our mark for the differences."}, {"for": ["V", "Co", "fcc Co", "Ni", "Pd", "Pt"], "about": "The other methods are single points. In metals, solutes' activation energies by vacancies were on average 6% off the measured ones, and their differences 74%. That misses our mark for the differences."}], "members": [{"member": "Al", "r²SCAN": 1.35, "PBEsol": 1.22, "RPBE": 1.03, "optB86b-vdW": 0.96}, {"member": "Ti", "r²SCAN": 3.41, "PBEsol": 3.29, "RPBE": 3.06, "optB86b-vdW": 3.17}, {"member": "V"}, {"member": "Co"}, {"member": "fcc Co"}, {"member": "Ni"}, {"member": "Cu", "r²SCAN": 1.79, "PBEsol": 1.81, "RPBE": 1.49, "optB86b-vdW": 1.64}, {"member": "Zr", "r²SCAN": 3.38, "PBEsol": 3.36, "RPBE": 3.06, "optB86b-vdW": 3.25}, {"member": "Nb", "r²SCAN": 3.34, "PBEsol": 3.3, "RPBE": 3.0, "optB86b-vdW": 3.2}, {"member": "Mo", "r²SCAN": 4.32, "PBEsol": 4.14, "RPBE": 3.86, "optB86b-vdW": 4.0}, {"member": "Ru", "r²SCAN": 4.26, "PBEsol": 4.56, "RPBE": 3.94, "optB86b-vdW": 4.34}, {"member": "Rh", "r²SCAN": 2.88, "PBEsol": 3.35, "RPBE": 2.63, "optB86b-vdW": 3.08}, {"member": "Pd"}, {"member": "Ag", "r²SCAN": 1.16, "PBEsol": 1.46, "RPBE": 0.92, "optB86b-vdW": 1.3}, {"member": "Hf", "r²SCAN": 3.43, "PBEsol": 3.36, "RPBE": 3.06, "optB86b-vdW": 3.22}, {"member": "Ta", "r²SCAN": 3.52, "PBEsol": 3.61, "RPBE": 3.26, "optB86b-vdW": 3.53}, {"member": "W", "r²SCAN": 5.23, "PBEsol": 4.98, "RPBE": 4.69, "optB86b-vdW": 4.81}, {"member": "β-W", "r²SCAN": 6.28, "PBEsol": 6.08, "RPBE": 5.73, "optB86b-vdW": 5.85}, {"member": "Re", "r²SCAN": 4.52, "PBEsol": 4.75, "RPBE": 4.29, "optB86b-vdW": 4.53}, {"member": "Os", "r²SCAN": 5.35, "PBEsol": 5.61, "RPBE": 4.99, "optB86b-vdW": 5.29}, {"member": "Ir", "r²SCAN": 3.2, "PBEsol": 3.6, "RPBE": 2.89, "optB86b-vdW": 3.26}, {"member": "Pt"}, {"member": "Au", "note": "Its own record lists a doubt.", "r²SCAN": 0.23, "PBEsol": 0.7, "RPBE": 0.18, "optB86b-vdW": 0.56}]}, {"quantity": "the binding energy of the lowest pair of the guest and a vacancy, positive where they attract, in eV", "methods_and_checks": [{"for": ["Al", "Ti", "Cu", "Zr", "Nb", "Mo", "Ru", "Rh", "Ag", "Hf", "Ta", "W", "β-W", "Re", "Os", "Ir", "Au"], "about": "Calculated in the DFT code at 0 K, at r²SCAN's structures, which began from a learned potential's search. The other methods are single points. In metals, solutes' activation energies by vacancies were on average 6% off the measured ones, and their differences 74%. That misses our mark for the differences."}, {"for": ["V", "Co", "fcc Co", "Ni", "Pd", "Pt"], "about": "The other methods are single points. In metals, solutes' activation energies by vacancies were on average 6% off the measured ones, and their differences 74%. That misses our mark for the differences."}], "members": [{"member": "Al", "r²SCAN": 0.08, "PBEsol": 0.06, "RPBE": 0.06, "optB86b-vdW": 0.07}, {"member": "Ti", "r²SCAN": 0.11, "PBEsol": 0.05, "RPBE": 0.06, "optB86b-vdW": 0.07}, {"member": "V"}, {"member": "Co"}, {"member": "fcc Co"}, {"member": "Ni"}, {"member": "Cu", "r²SCAN": 0.13, "PBEsol": 0.15, "RPBE": 0.11, "optB86b-vdW": 0.13}, {"member": "Zr", "r²SCAN": 0.17, "PBEsol": 0.15, "RPBE": 0.14, "optB86b-vdW": 0.16}, {"member": "Nb", "r²SCAN": 0.5, "PBEsol": 0.46, "RPBE": 0.44, "optB86b-vdW": 0.45}, {"member": "Mo", "r²SCAN": 0.16, "PBEsol": 0.07, "RPBE": 0.12, "optB86b-vdW": 0.09}, {"member": "Ru", "r²SCAN": 0.31, "PBEsol": 0.33, "RPBE": 0.3, "optB86b-vdW": 0.33}, {"member": "Rh", "r²SCAN": 0.11, "PBEsol": 0.19, "RPBE": 0.16, "optB86b-vdW": 0.18}, {"member": "Pd"}, {"member": "Ag", "r²SCAN": 0.1, "PBEsol": 0.01, "RPBE": 0.08, "optB86b-vdW": 0.07}, {"member": "Hf", "r²SCAN": 0.14, "PBEsol": 0.08, "RPBE": 0.11, "optB86b-vdW": 0.1}, {"member": "Ta", "r²SCAN": 0.59, "PBEsol": 0.56, "RPBE": 0.55, "optB86b-vdW": 0.55}, {"member": "W", "r²SCAN": 0.4, "PBEsol": 0.28, "RPBE": 0.34, "optB86b-vdW": 0.28}, {"member": "β-W", "r²SCAN": 0.28, "PBEsol": 0.24, "RPBE": 0.26, "optB86b-vdW": 0.26}, {"member": "Re", "r²SCAN": 0.3, "PBEsol": 0.33, "RPBE": 0.3, "optB86b-vdW": 0.32}, {"member": "Os", "r²SCAN": 0.52, "PBEsol": 0.52, "RPBE": 0.49, "optB86b-vdW": 0.5}, {"member": "Ir", "r²SCAN": 0.15, "PBEsol": 0.13, "RPBE": 0.14, "optB86b-vdW": 0.17}, {"member": "Pt"}, {"member": "Au", "note": "Its own record lists a doubt.", "r²SCAN": 0.24, "PBEsol": -0.05, "RPBE": 0.17, "optB86b-vdW": 0.05}]}]}